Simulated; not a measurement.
{"formula": "BaB2S4", "space_group": "Cc", "property": "infrared spectrum", "method": {"name": "r²SCAN, from the harmonic vibrations at Γ and the Born charges", "program": "dft", "known_error": "In our tests of r²SCAN on 200 measured infrared and Raman lines of 41 crystals, half of the frequencies were within 1.6% and nine in ten within 7%, soft ones worst, but no intensity was compared with a measurement."}, "notes": ["By symmetry, the optical modes are 19A′ + 20A″, seen in both Raman and infrared spectra.", "Only a few kinds of bond are examined in naming a mode's motion, so it may also stretch others.", "The lines are at their harmonic, transverse frequencies. Stability away from Γ wasn't calculated. Intensities are areas, averaged over directions and for a mole of the formula as it's written. A relative one has the largest as 100. Brackets give the direction of the field that is absorbed. Only the main shares of the kinetic energy are given.", "The remaining notes are on the crystal's structure and ground state.", "The gap in r²SCAN is typically 20 to 30% too narrow, by our tests."], "caution": "Some of these results are doubtful; see the notes after them.", "structure": {"cell": {"a": 6.744, "b": 15.818, "c": 6.059, "beta": 110.32}, "sites": [["Ba", "4a", 0, 0.1539, 0], ["B", "4a", 0.0714, 0.481, 0.9009], ["B", "4a", 0.312, 0.1331, 0.5866], ["S", "4a", 0.1202, 0.2154, 0.5373], ["S", "4a", 0.2484, 0.4875, 0.7144], ["S", "4a", 0.3165, 0.0497, 0.7935], ["S", "4a", 0.4771, 0.1351, 0.4037]], "relaxed_in": "r²SCAN", "starting_structure": "a measured one from the Crystallography Open Database"}, "values": {"infrared_active_lines": 39, "strongest_line_cm-1": 875, "its_intensity_km_per_mol": 472, "total_intensity_km_per_mol": 2513, "highest_polar_longitudinal_frequency_cm-1": 916, "lines": [{"frequency_cm-1": 63, "symmetry": "A′ (⊥ b)", "relative_intensity": 2, "raman_active": true, "kinetic_energy": "Ba 66%, S 32%"}, {"frequency_cm-1": 63, "symmetry": "A″ (∥ b)", "relative_intensity": 0, "raman_active": true, "kinetic_energy": "Ba 92%"}, {"frequency_cm-1": 70, "symmetry": "A″ (∥ b)", "relative_intensity": 3, "raman_active": true, "kinetic_energy": "Ba 93%"}, {"frequency_cm-1": 80, "symmetry": "A″ (∥ b)", "relative_intensity": 10, "raman_active": true, "kinetic_energy": "S 62%, Ba 33%"}, {"frequency_cm-1": 88, "symmetry": "A′ (⊥ b)", "relative_intensity": 14, "raman_active": true, "kinetic_energy": "Ba 54%, S 39%"}, {"frequency_cm-1": 90, "symmetry": "A′ (⊥ b)", "relative_intensity": 8, "raman_active": true, "kinetic_energy": "S 48%, Ba 46%"}, {"frequency_cm-1": 106, "symmetry": "A″ (∥ b)", "relative_intensity": 5, "raman_active": true, "kinetic_energy": "S 72%, Ba 18%"}, {"frequency_cm-1": 111, "symmetry": "A′ (⊥ b)", "relative_intensity": 3, "raman_active": true, "kinetic_energy": "S 77%, Ba 19%"}, {"frequency_cm-1": 123, "symmetry": "A′ (⊥ b)", "relative_intensity": 9, "raman_active": true, "kinetic_energy": "S 84%"}, {"frequency_cm-1": 143, "symmetry": "A″ (∥ b)", "relative_intensity": 5, "raman_active": true, "kinetic_energy": "S 92%"}, {"frequency_cm-1": 150, "symmetry": "A″ (∥ b)", "relative_intensity": 0, "raman_active": true, "kinetic_energy": "S 93%"}, {"frequency_cm-1": 171, "symmetry": "A′ (⊥ b)", "relative_intensity": 11, "raman_active": true, "kinetic_energy": "S 91%"}, {"frequency_cm-1": 172, "symmetry": "A″ (∥ b)", "relative_intensity": 0, "raman_active": true, "kinetic_energy": "S 89%"}, {"frequency_cm-1": 197, "symmetry": "A′ (⊥ b)", "relative_intensity": 1, "raman_active": true, "kinetic_energy": "S 96%"}, {"frequency_cm-1": 214, "symmetry": "A″ (∥ b)", "relative_intensity": 2, "raman_active": true, "kinetic_energy": "S 94%"}, {"frequency_cm-1": 236, "symmetry": "A′ (⊥ b)", "relative_intensity": 2, "raman_active": true, "kinetic_energy": "S 91%"}, {"frequency_cm-1": 238, "symmetry": "A″ (∥ b)", "relative_intensity": 0, "raman_active": true, "kinetic_energy": "S 89%"}, {"frequency_cm-1": 258, "symmetry": "A′ (⊥ b)", "relative_intensity": 0, "raman_active": true, "kinetic_energy": "S 88%"}, {"frequency_cm-1": 269, "symmetry": "A′ (⊥ b)", "relative_intensity": 1, "raman_active": true, "kinetic_energy": "S 88%"}, {"frequency_cm-1": 272, "symmetry": "A″ (∥ b)", "relative_intensity": 0, "raman_active": true, "kinetic_energy": "S 90%"}, {"frequency_cm-1": 299, "symmetry": "A″ (∥ b)", "relative_intensity": 0, "raman_active": true, "kinetic_energy": "S 89%"}, {"frequency_cm-1": 305, "symmetry": "A′ (⊥ b)", "relative_intensity": 5, "raman_active": true, "kinetic_energy": "S 86%"}, {"frequency_cm-1": 376, "symmetry": "A″ (∥ b)", "relative_intensity": 0, "raman_active": true, "kinetic_energy": "S 94%"}, {"frequency_cm-1": 398, "symmetry": "A′ (⊥ b)", "relative_intensity": 0, "raman_active": true, "kinetic_energy": "S 97%"}, {"frequency_cm-1": 421, "symmetry": "A″ (∥ b)", "relative_intensity": 0, "raman_active": true, "kinetic_energy": "S 72%, B 28%"}, {"frequency_cm-1": 436, "symmetry": "A′ (⊥ b)", "relative_intensity": 1, "raman_active": true, "kinetic_energy": "B 86%"}, {"frequency_cm-1": 446, "symmetry": "A″ (∥ b)", "relative_intensity": 0, "raman_active": true, "kinetic_energy": "B 64%, S 36%"}, {"frequency_cm-1": 463, "symmetry": "A″ (∥ b)", "relative_intensity": 0, "raman_active": true, "kinetic_energy": "S 95%"}, {"frequency_cm-1": 474, "symmetry": "A′ (⊥ b)", "relative_intensity": 0, "raman_active": true, "kinetic_energy": "S 98%"}, {"frequency_cm-1": 610, "symmetry": "A″ (∥ b)", "relative_intensity": 71, "raman_active": true, "kinetic_energy": "B 82%, S 18%", "motion": "stretches B–S"}, {"frequency_cm-1": 613, "symmetry": "A′ (⊥ b)", "relative_intensity": 18, "raman_active": true, "kinetic_energy": "B 83%, S 17%", "motion": "stretches B–S"}, {"frequency_cm-1": 636, "symmetry": "A″ (∥ b)", "relative_intensity": 7, "raman_active": true, "kinetic_energy": "B 81%, S 19%", "motion": "stretches B–S"}, {"frequency_cm-1": 648, "symmetry": "A′ (⊥ b)", "relative_intensity": 67, "raman_active": true, "kinetic_energy": "B 81%, S 19%", "motion": "stretches B–S"}, {"frequency_cm-1": 723, "symmetry": "A″ (∥ b)", "relative_intensity": 0, "raman_active": true, "kinetic_energy": "B 93%", "motion": "stretches B–S"}, {"frequency_cm-1": 764, "symmetry": "A′ (⊥ b)", "relative_intensity": 41, "raman_active": true, "kinetic_energy": "B 86%", "motion": "stretches B–S"}, {"frequency_cm-1": 875, "symmetry": "A′ (⊥ b)", "relative_intensity": 100, "raman_active": true, "kinetic_energy": "B 84%, S 16%", "motion": "stretches B–S"}, {"frequency_cm-1": 890, "symmetry": "A″ (∥ b)", "relative_intensity": 91, "raman_active": true, "kinetic_energy": "B 84%, S 16%", "motion": "stretches B–S"}, {"frequency_cm-1": 897, "symmetry": "A″ (∥ b)", "relative_intensity": 9, "raman_active": true, "kinetic_energy": "B 85%, S 15%", "motion": "stretches B–S"}, {"frequency_cm-1": 907, "symmetry": "A′ (⊥ b)", "relative_intensity": 40, "raman_active": true, "kinetic_energy": "B 85%, S 15%", "motion": "stretches B–S"}]}, "ground_state": {"method": "r²SCAN", "program": "dft", "energy_above_hull_meV_per_atom": 0, "magnetic_order": "none"}, "notes_on_the_results": {"notes": ["The second strongest line, at 890 cm⁻¹, is 91% as strong as the strongest, so a small error could make them change places.", "The Born charges, as means over directions and each element's atoms, are 2.75 for Ba, 1.47 for B and −1.42 for S. A line's dipole needn't follow from the mean Born charges, since their principal values run from −0.07 to 2.38 for B and from −2.28 to −0.64 for S."]}, "run_times": {"this_property": ["r²SCAN DFPT Γ-point phonons, permittivity and Born charges with their ground state (14 atoms, 36 k-points, further k-points of its own for the field's response): 41 s on 16 vCPUs (AMD EPYC)."]}}